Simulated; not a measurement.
{"formula": "Pb3ZrTi2O9", "space_group": "Cm", "property": "Pockels effect", "method": {"name": "r²SCAN perturbation theory for χ⁽²⁾, the Raman tensors, the Born charges and the vibrations at Γ, in a clamped cell at 0 K and at low optical frequency", "program": "The DFT code, with our own scripts for combining those by Veithen, Gonze and Ghosez's formula", "known_error": "In our tests on ten bulk crystals with gaps over 1.5 eV in r²SCAN, a main entry was typically 16% from the measured one and 0.6 to 1.3 times it, but three or four times off against films of AlN and GaN, and other entries were rougher."}, "notes": ["r is in Voigt's notation, with x along a, y along b and z normal to both. Symmetry gives the entries that aren't listed, and all change sign in the inverted crystal.", "Each largest value is over all polarisations of the light and directions of the field. The field's sense, which isn't given, is the one that makes r positive, and its parts' signs follow that.", "A field E changes the refractive index n by −n³rE/2.", "The electrons' and the ions' parts are given for the six largest entries only.", "Where a cation has a lone pair, as Pb, Bi and Sn can, r²SCAN can greatly overstate the polar distortion, as it did in PbTiO₃ and Sn₂P₂S₆.", "The values leave out spin–orbit coupling.", "The remaining notes are on the crystal's structure and ground state.", "The gap in r²SCAN is typically 20 to 30% too narrow, by our tests."], "values": {"largest_r_pm_per_V": 39.3, "largest_n3r_pm_per_V": 554, "largest_n3r_over_the_permittivity_along_the_field_pm_per_V": 8.14, "of_the_largest_r": {"light_polarised": "at θ = 71° from z and φ = 0° from x", "field": "at θ = 31° from z and φ = 0° from x", "electrons_part_pm_per_V": 1.75, "ions_part_pm_per_V": 37.6, "clamped_permittivity_along_the_field": 165.0, "vibrations_that_give_most": [{"frequency_cm-1": 34, "part_pm_per_V": 22.4, "kinetic_energy": "81% on Pb and 13% on O"}, {"frequency_cm-1": 219, "part_pm_per_V": 4.88, "kinetic_energy": "55% on O, 25% on Zr and 18% on Ti"}]}, "of_the_largest_n3r_over_the_permittivity": {"light_polarised": "at θ = 67° from z and φ = 0° from x", "field": "at θ = 83° from z and φ = 180° from x", "refractive_index": 2.419, "r_pm_per_V": 16.4, "electrons_part_pm_per_V": 1.76, "ions_part_pm_per_V": 14.6, "clamped_permittivity_along_the_field": 28.5, "vibrations_that_give_most": [{"frequency_cm-1": 34, "part_pm_per_V": 3.81, "kinetic_energy": "81% on Pb and 13% on O"}, {"frequency_cm-1": 219, "part_pm_per_V": 2.78, "kinetic_energy": "55% on O, 25% on Zr and 18% on Ti"}]}, "r_pm_per_V": {"r13": -27.9, "r62": -23.1, "r33": 20.1, "r53": -17.5, "r11": -17.4, "r42": 12.9, "r23": 9.29, "r51": -8.25, "r21": -5.09, "r31": 1.58}, "electrons_parts_pm_per_V": {"r13": -1.06, "r62": -1.36, "r33": 1.38, "r53": -0.22, "r11": -1.32, "r42": 0.91}, "ions_parts_pm_per_V": {"r13": -26.9, "r62": -21.7, "r33": 18.7, "r53": -17.2, "r11": -16.1, "r42": 12.0}, "refractive_indices_for_light_polarised": {"at θ = 76° from z and φ = 180° from x": 2.394, "at θ = 14° from z and φ = 0° from x": 2.465, "along b": 2.465}}, "structure": {"cell": {"a": 10.276, "b": 5.604, "c": 7.035, "beta": 94.12}, "sites": [["Pb", "2a", 0, 0, 0], ["Pb", "2a", 0.3231, 0, 0.6337], ["Pb", "2a", 0.6577, 0, 0.3081], ["Zr", "2a", 0.6818, 0, 0.8039], ["Ti", "2a", 0.0066, 0, 0.4733], ["Ti", "2a", 0.3522, 0, 0.1323], ["O", "2a", 0.2168, 0, 0.275], ["O", "2a", 0.5385, 0, 0.9697], ["O", "2a", 0.8699, 0, 0.6121], ["O", "4b", 0.1232, 0.2377, 0.6052], ["O", "4b", 0.2997, 0.2449, 0.9496], ["O", "4b", 0.4615, 0.2527, 0.2828]], "relaxed_in": "r²SCAN", "starting_structure": "a calculated one from the Alexandria database"}, "ground_state": {"method": "r²SCAN", "program": "dft", "energy_above_hull_meV_per_atom": 20, "magnetic_order": "none"}, "notes_on_the_results": {"notes": ["The electrons' response keeps r²SCAN's own gap, which is about 2.8 eV on its k-mesh, though a mesh can miss the band edges. The cell is clamped, as above its acoustic resonances, so the part that a piezoelectric strain adds is left out.", "An assumed error of 0.06 eV/Å² in the force constants could change the largest r by about 4.63 pm/V.", "The product n³r is largest for about the same light and field as r."]}, "run_times": {"this_property": ["r²SCAN DFPT Raman tensors and χ⁽²⁾ with their ground state (15 atoms, 3×3×3 k-mesh, 4×4×4 k-mesh for the density and further k-points of its own for the field's response): 2.9 min on 16 vCPUs (AMD EPYC).", "r²SCAN DFPT Γ-point phonons, permittivity and Born charges with their ground state (15 atoms, 48 k-points, further k-points of its own for the field's response): 48 s on 16 vCPUs (AMD EPYC).", "r²SCAN DFPT Γ-point phonons with their ground state (15 atoms, 240 k-points): 1.9 min on 16 vCPUs (AMD EPYC).", "Together these used 91 vCPU-minutes."]}}